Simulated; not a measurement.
{"step": "CH3N* → CH2N* + H*", "face": "W(110)", "about": "Part of a network of reactions for the thermal atomic layer deposition of W on itself. The slab was cut from the crystal at rev-vdW-DF2's lattice (a = 3.172 Å), and is 6.7 Å thick, with its lowest 50% of atoms held. In rev-vdW-DF2's tests of this slab with Cl, CO and an adatom, a finer k-mesh than the energies' moved an energy of adsorption by up to 0.04 eV (2.1%), a wider cell (where the site was the same) by 0.010 eV (0.5%), and more held layers by 0.02 eV (0.8%), where the percentages are of those energies' mean size.", "method": "Plane-wave PAW DFT in our DFT code. rev-vdW-DF2 made the structures and vibrations, from starts that learned potentials proposed, and r²SCAN+rVV10, optB88-vdW and RPBE are single points on those structures. optB88-vdW is close kin to rev-vdW-DF2, so their agreement shows little, and RPBE has no dispersion, so it binds large fragments too weakly. A star marks what is adsorbed. Each fragment is alone in its cell on a clean face, where a film that grows is crowded and rough. Energies are electronic, with no zero-point energy unless they say so. The slab is W64, with its lowest 32 atoms held, in a cell of 1.14 nm² by 22.5 Å, with a dipole correction. Its k-mesh is 3×3 for structures and 3×3 for energies, which are extrapolated from a Gaussian smearing of 0.2 eV. Each energy had a search for lower electronic states. rev-vdW-DF2's also tested for a magnet, and the other methods have spin only where it found one. Wavenumbers are with the slab held still, so by the reduced mass the stretch of a bond to one of its atoms is too low, by up to about half where that atom is much the lighter. Reactants and products are each at their lowest found, and apart, from runs that aren't among those timed here. Atoms count as bonded within 1.22 times the sum of their covalent radii plus 0.1 Å, and hollows of different stacking aren't told apart.", "search": "The learned potential PET-MAD began 18 scans and 40 guesses with the bonds half made, and refined the lowest, which it also tried at 24 other places. Another learned potential climbed from 32 copies of the lowest tops. DFT tried 2 of the lowest paths, and a lower one may exist. Moves between sites and conformers are taken to be faster than the step. One calculator jumped between all these structures, which is the likely cause of any warning on its trajectory's energy.", "known_errors": ["Against 15 barriers of small molecules on Ru, Rh, Ir and NiAl, derived from measurements (three are those of functionals that match molecular beams, one of them RPBE), the mean absolute error was 0.41 eV (46% of the mean size) in rev-vdW-DF2, 0.50 (55%) in r²SCAN+rVV10, 0.35 (39%) in optB88-vdW and 0.16 (18%) in RPBE. On average rev-vdW-DF2 put the 7 from the gas 0.56 eV (77%) too low, the 5 splittings on the surface 0.29 eV (31%) too low and the 3 recombinations 0.28 eV (22%) too high. In rev-vdW-DF2, 29 differences between them of over 0.2 eV (0.87 on average) were 58% off, and 86% had the right sign. So rev-vdW-DF2 missed our pass mark (0.2 eV and 25%, with differences under 50% off and 85% right in sign). RPBE met it. Trends between faces are barely tested. No measured case had a halogen, a precursor or a large ligand, or was on Mo or a silicide.", "A random 162 steps were searched again on PET-MAD alone, about three times as hard and from another seed. In rev-vdW-DF2 its top was over 0.1 eV lower (about 14% of a typical barrier) in 24, and that much higher in 11. Only 10 of the lower ones were converged saddles that lead to the products, and those were at most 0.5 eV lower.", "As a test of the program alone, VASP made r²SCAN+rVV10 single points on the same structures for 1099 steps of smaller fragments without spin. Its barriers differed from our DFT code's by a mean 0.004 eV (0.6% of their mean size), and by at most 0.03."], "outcome": "The top is a saddle that was converged on DFT's forces, with a negative curvature along its mode. DFT relaxations from its two sides gave the structures before and after it. Those could stop at 0.05 eV/Å, so either may be a shelf and no true minimum.", "top_above_the_reactants_eV": {"rev-vdW-DF2": 0.52, "r²SCAN+rVV10": 0.49, "optB88-vdW": 0.6, "RPBE": 0.62, "range": "0.13 eV, 23% of their mean size (0.11 eV without RPBE)"}, "reaction_energy_eV": {"rev-vdW-DF2": -0.19, "r²SCAN+rVV10": -0.3, "optB88-vdW": -0.13, "RPBE": -0.11, "range": "0.19 eV, 104% of their mean size (0.17 eV without RPBE)", "signs": "agree"}, "rates": {"about": "By transition-state theory, at kT/h over the highest in free energy of the top and the two sides, with no tunnelling, diffusion or count of equivalent paths. Where two fragments meet, a constant is per site, and is to be multiplied by both coverages. The adsorbate's atoms vibrate harmonically on a rigid slab, with imaginary modes and those under 50 cm⁻¹ raised to that, which understates the entropy of what is loosely bound.", "°C": [200, 300, 400], "forward": {"rev-vdW-DF2_zero_point_change_to_the_top_eV": -0.13, "rev-vdW-DF2_prefactor_over_the_top_at_300_°C_per_s": "1.6e+12", "log10_rate_constant_per_s": {"rev-vdW-DF2": [8.0, 8.8, 9.3], "r²SCAN+rVV10": [8.4, 9.1, 9.6], "optB88-vdW": [7.2, 8.1, 8.7], "RPBE": [7.0, 7.9, 8.6], "range": [1.4, 1.2, 1.0], "range_without_RPBE": [1.2, 1.0, 0.9]}}, "backward": {"rev-vdW-DF2_zero_point_change_to_the_top_eV": -0.01, "rev-vdW-DF2_prefactor_over_the_top_at_300_°C_per_s": "9.5e+12", "log10_rate_constant_per_s": {"rev-vdW-DF2": [5.4, 6.8, 7.7], "r²SCAN+rVV10": [4.6, 6.1, 7.1], "optB88-vdW": [5.2, 6.6, 7.6], "RPBE": [5.2, 6.6, 7.6], "range": [0.8, 0.7, 0.6], "range_without_RPBE": [0.8, 0.7, 0.6]}}}, "in_rev-vdW-DF2": {"apart": {"CH3N*": "N to 3 W", "CH2N*": "C to 1 W; N to 3 W", "H*": "H to 3 W"}, "along_the_path": {"before": {"eV_against_the_top_on_the_structures_mesh": -0.52, "parting_C1–H2_Å": 1.1, "bonded": "N to 3 W"}, "top": {"eV_against_the_top_on_the_structures_mesh": 0.0, "parting_C1–H2_Å": 1.56, "bonded": "C to 1 W; H to 1 W; N to 3 W"}, "after": {"eV_against_the_top_on_the_structures_mesh": -0.68, "parting_C1–H2_Å": 2.81, "bonded": "C to 1 W; H to 3 W; N to 3 W"}}, "at_the_top": {"bonds_to_the_slab_Å": {"C1–W(s)": [2.35], "H2–W(s)": [1.82], "N5–W(s)": [2.07, 2.09, 2.2]}, "own_bonds_Å": {"C1–H3": 1.1, "C1–H4": 1.1, "C1–N5": 1.4}, "bader_charge_e": -1.05, "bader_charges_e": {"C1": 0.29, "H2": -0.16, "H3": 0.06, "H4": 0.06, "N5": -1.3}, "work_function_eV": {"clean": 5.02, "with_it": 4.61}, "d_band_centre_of_the_bonded_atoms_when_clean_eV": 0.0, "largest_move_of_a_slab_atom_Å": 0.11, "wavenumbers_cm-1": "936i 186 263 371 422 447 478 876 1067 1128 1185 1423 1738 2963 3046", "structure_Å": "C1 0.00 0.00 2.30; H2 0.18 -1.44 1.71; H3 -0.92 -0.09 2.89; H4 0.92 -0.14 2.88; N5 0.04 1.02 1.35; W(s) -0.33 -0.76 0.10; W(s) 1.49 1.80 0.07; W(s) -1.32 1.88 0.05"}}, "run_times": ["a search for a fragment's poses with the learned potential PET-MAD (69 atoms): 150 s on 16 vCPUs (AMD EPYC).", "a search for a step's saddles with the learned potential PET-MAD (69 atoms): 416 s on 16 vCPUs (Intel Xeon).", "rev-vdW-DF2 search for a saddle and its ends in our DFT code, with the learned potential PET-MAD choosing the steps (69 atoms): 2,712 s on 16 vCPUs (Intel Xeon).", "rev-vdW-DF2 relaxation of a slab in our DFT code (64 atoms): 78 s on 16 vCPUs (Intel Xeon).", "rev-vdW-DF2 single point on a slab in our DFT code, with a search for lower electronic states, 3 runs (64 to 69 atoms): 35 to 337 s each on 16 vCPUs (AMD EPYC).", "r²SCAN+rVV10 single point on a slab in our DFT code, with a search for lower electronic states, 2 runs (64 to 69 atoms): 146 to 196 s each on 16 vCPUs (AMD EPYC, Intel Xeon).", "optB88-vdW single point on a slab in our DFT code, with a search for lower electronic states, 2 runs (64 to 69 atoms): 51 to 75 s each on 16 vCPUs (AMD EPYC).", "RPBE single point on a slab in our DFT code, with a search for lower electronic states, 2 runs (64 to 69 atoms): 36 to 47 s each on 16 vCPUs (AMD EPYC, Intel Xeon).", "searches for saddles and their ends with a learned potential, and not DFT (69 atoms): 9 s on one shared H100.", "rev-vdW-DF2 force constants of an adsorbate by finite differences in our DFT code (69 atoms): 1,194 s on 16 vCPUs (Intel Xeon)."]}